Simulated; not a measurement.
{"formula": "C2I2F4", "space_group": "P2_1/c", "property": "spin–orbit splittings at the band edges", "method": {"name": "r²SCAN with spin–orbit coupling", "program": "dft", "known_error": "In our tests on 11 semiconductors with no atom heavier than tellurium, r²SCAN's split-off energies were typically 5% under the measured ones (in Carrier and Wei, arXiv:cond-mat/0403409), while its gaps are usually too narrow, and its spin splittings have had only one test against measurement (Sakano et al., arXiv:1205.3005)."}, "notes": ["The bands, and so the gap, were made self-consistent with spin–orbit coupling, with no atom moved.", "The crystal has an inversion, which with time reversal keeps every level twofold, so no band's spins are split.", "Coordinates of k are in the reciprocal axes of the conventional cell.", "The remaining notes are on the crystal's structure and ground state.", "In a crystal of molecules, the gap in r²SCAN+rVV10 was typically 35 to 45% narrower than by G₀W₀ in our tests.", "With spin–orbit coupling a gap in r²SCAN+rVV10 is usually too narrow, so it needn't be nearer the real one than the gap without."], "structure": {"cell": {"a": 6.505, "b": 5.833, "c": 9.496, "beta": 118.46}, "sites": [["C", "4e", 0.0801, 0.0468, 0.4676], ["I", "4e", 0.3149, 0.1885, 0.1256], ["F", "4e", 0.0509, 0.6359, 0.178], ["F", "4e", 0.2092, 0.6238, 0.9567]], "relaxed_in": "r²SCAN+rVV10", "starting_structure": "a calculated one from the Materials Cloud three-dimensional crystals database, as copied in the data set Massive Atomic Diversity"}, "values": {"r²SCAN_gap_without_the_coupling_eV": 3.22, "r²SCAN_gap_with_the_coupling_eV": 3.04, "valence_top_at": "zone-boundary point k = (0, 0.5, 0.5)", "conduction_bottom_at": "near k = (0.5, 0.23, 0)", "valence_spin_splitting_meV": 0, "valence_spin_splitting_coefficient_α_eV_Å": 0, "conduction_spin_splitting_meV": 0, "conduction_spin_splitting_coefficient_α_eV_Å": 0}, "ground_state": {"method": "r²SCAN+rVV10", "program": "dft", "energy_above_hull_meV_per_atom": 262, "magnetic_order": "none"}, "notes_on_the_results": {"notes": ["Without the coupling, neither edge is a threefold level that lies clear of the other bands, so no split-off energy is given."]}, "run_times": {"this_property": ["r²SCAN single point (16 atoms, 36 k-points): 8 s on 4 vCPUs (Intel Xeon).", "r²SCAN single point (16 atoms, 120 k-points): 10 s on 16 vCPUs (Intel Xeon).", "r²SCAN single point with band energies, 3 runs (16 atoms, 36 k-points): from 6 s (bands at 60 k-points) to 10 s (bands at 76 k-points) on 16 vCPUs (Intel Xeon), summing to 23 s.", "r²SCAN single point with band energies, 2 runs (16 atoms, 36 k-points, bands at 15 k-points): 10 to 14 s each on 4 vCPUs (Intel Xeon).", "r²SCAN+SOC single point with band energies (16 atoms, 36 k-points, with a search for the band edges over many further k-points): 15 s on 16 vCPUs (Intel Xeon).", "Together these used 15 vCPU-minutes."]}}